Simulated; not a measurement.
{"property": "adsorption energy", "adsorbate": "H2S", "adsorbate_name": "hydrogen sulfide", "adsorbate_formula": "H2S", "surface": "bare cubic TaN(100), distorted", "series": ["Adsorption of the hydrides of Si, P, S and Cl on bare cubic TaN(100), distorted, changing the element", "Adsorption of the hydrides of group 16 on bare cubic TaN(100), distorted, changing the element", "Adsorption of H2S and the thiols, RSH, on bare cubic TaN(100), distorted, changing the group R", "Adsorption of H2S on the bare (100) faces of cubic nitrides and carbides, changing the compound"], "definition": "The energy of the slab with one adsorbate, less those of the relaxed clean slab and the free adsorbate, so that a negative one means binding. It has no zero-point, thermal or spin–orbit term.", "method": "Plane-wave PAW DFT, with a dipole correction and Gaussian smearing of 0.2 eV, extrapolated to none. r²SCAN+rVV10 relaxed the slabs at a cutoff of 570 eV with a Γ-centred 3×3 mesh. rev-vdW-DF2, vdW-DF2 and RPBE each relaxed the lowest structure and its references again, with no search of its own (so a looser form may be lower in it) and with the slab scaled to its own lattice, at 510 eV (570 for vdW-DF2). The free adsorbate is in a box, at Γ with 0.01 eV of smearing. The DFT code's cutoffs are the middle of a smooth edge, and its single points have its search for lower electronic states. The slab's runs have no spin.", "slab": "The slab was cut from the bulk crystal, with 3 atomic layers. The lowest is held at the bulk's places. The best arrangements from annealing with the learned potential PET-MAD-S were at most 0.01 eV lower in DFT. Its cell has 48 Ta and 48 N, and one adsorbate on one side, which is 0.65 per nm².", "search": "The learned potential PET-MAD with D3 and another learned potential proposed poses from 208 starts and 36 further moves. DFT took a few steps in 13 trials, and went on to relax 7. The search was for the whole molecule, and didn't look for its reactions, whose products may lie much lower. Starts were put in contact, so a barrier may lie between the gas and a structure here.", "known_errors": "Against 5 measured energies of small molecules on RuO₂, IrO₂ and TiN, r²SCAN+rVV10 failed our check. It missed them by 0.47 eV on average (41% of their mean), mostly binding too strongly. The other methods' errors in the energies were 31% in rev-vdW-DF2, 17% in vdW-DF2 and 36% in RPBE. None of those adsorbates had S. Against the RPA on its own structures, on Cu, Ru, Mo and TiN, r²SCAN+rVV10 bound molecules more strongly by 0.42 eV on average (44%, in 38 cases), and atoms and radicals by 0.45 eV (12%, in 17). rev-vdW-DF2 did so by 21% and 13%. In 70 random cases, two searches that were at least as thorough as this one differed by over 0.05 eV in five (by up to 1.2 eV, or about 50%), and in a sixth only one of them found a minimum with the molecule whole. So a lower structure is missed in a few per cent or more. In 25 cases, 1.3 to 2 times the area moved the energy by 0.02 eV on average (1%), and 0.19 at most. On ten metallic faces two more held layers moved CO's and O's energies by 0.06 eV on average (2%), and by 0.13 at most. ", "notes": ["Real cubic TaN has vacancies. This perfect, thin slab distorts, which lifts one top N in four and lowers the energy by about 0.17 eV for each top Ta. That pattern is this cell's, not a measured one, and an adsorbate can change it.", "The energies here count from a higher, metastable form."], "adsorption_energy_eV": {"r²SCAN+rVV10": -0.85, "rev-vdW-DF2": -0.81, "vdW-DF2": -0.61, "RPBE": -0.24}, "agreement": "The 4 functionals agree on the sign. They span 0.61 eV, or 72% of r²SCAN+rVV10's value.", "lower_product_from_another_start": {"about": "So in r²SCAN+rVV10 the whole adsorbate is at best metastable. The barrier to this wasn't calculated and may be high, and other products may lie lower.", "binding": "It is split into SH (bonded to the surface's Ta) and H (bonded to the surface's Ta). Within the adsorbate 1 S–H bond opened.", "energy_from_the_same_zero_eV": {"r²SCAN+rVV10": -2.66, "rev-vdW-DF2": -2.34, "vdW-DF2": -2.25, "RPBE": -1.8}}, "in_r²SCAN+rVV10": {"geometry": {"about": "A bond here is a distance within 0.4 Å of the sum of two covalent radii, or 0.3 Å with H.", "binding": "Its S is bonded to 1 Ta of the surface.", "bonds_to_the_surface": {"adsorbate S (which had bonds to 2 H) to surface Ta (which had 5 N among its neighbours)": {"ang": [2.63], "bond_index_ICOBI": [0.44]}}, "height_of_its_lowest_S_over_the_outermost_N_ang": 1.98, "its_most_changed_bonds_free_and_adsorbed_ang": {"S–H": [[1.341, 1.354], [1.341, 1.352]]}, "angles_free_and_adsorbed_deg": {"at its bonded S": [[91.9], [92.7]]}, "largest_move_in_the_slab_but_for_H_ang": {"N": 0.13}, "shortest_distance_to_its_periodic_images_ang": 10.85}, "parts_of_the_energy_eV": {"straining_the_slab": 0.1, "straining_the_adsorbate": 0.0, "joining_the_two_in_those_shapes": -0.95}, "rVV10's_term_within_the_whole_eV": -0.23, "bader_charges_e": {"net_on_the_adsorbate's_atoms": 0.01, "at_its_closest_bonds_before_and_after": {"adsorbate S (which had bonds to 2 H)": [0.06, -0.01], "surface Ta (which had 5 N among its neighbours)": [1.81, 1.87]}}, "dipole_of_the_free_adsorbate_debye": 1.01, "work_function_clean_and_covered_eV": [3.35, 3.1], "d_band_centre_of_the_clean_site_from_the_fermi_level_eV": {"Ta": 0.54}, "vibrations": {"about": "Harmonic and unscaled. The slab is fixed but for atoms bonded to the adsorbate (unless 6.5 or more times as heavy as their partner), so some modes are partly the slab's. The zero-point change is with all of it fixed. The adsorbed list has only modes with over 12% of their kinetic energy on the adsorbate. Modes against the surface are rough, and those under 100 cm⁻¹ aren't listed.", "free_per_cm": [2717, 2702, 1202], "adsorbed_per_cm": [2574, 2533, 1150, 527, 457, 205, 151], "change_of_zero_point_energy_on_adsorption_eV": 0.07}, "structure": {"about": "In Å, from the slab's nearest atom, with z along the outward normal.", "cell_ang": [[12.409, 0.0, 0.0], [0.0, 12.409, 0.0], [0.0, 0.0, 22.0]], "adsorbate": ["S -0.27 -0.12 2.61", "H -0.10 -1.45 2.80", "H 0.99 0.17 2.99"], "nearest_atoms_of_the_slab": ["Ta 0.00 0.00 0.00", "N 1.47 1.55 0.52", "N 1.54 -1.58 0.28", "N -1.59 -1.60 0.12", "N -1.65 1.56 0.09", "Ta 0.07 -3.23 -0.03", "Ta 2.94 0.10 -0.02", "Ta -3.29 -0.09 -0.04", "Ta 0.06 3.06 -0.04", "N 1.47 -4.68 0.67"]}}, "as_the_other_functionals_relaxed_it": {"rev-vdW-DF2": {"lattice_longer_by_percent": 0.4, "bond_from_its_S_to_Ta_ang": 2.62}, "vdW-DF2": {"lattice_longer_by_percent": 2.9, "bond_from_its_S_to_Ta_ang": 2.75, "note": "Relaxed again without the adsorbate, its slab ended 0.05 eV below its first form in this functional, and its energies count from that lower one."}, "RPBE": {"lattice_longer_by_percent": 1.2, "bond_from_its_S_to_Ta_ang": 2.73}}, "orbital_levels_from_the_vacuum_eV": {"about": "An empty level within 1.2 eV of the vacuum is left out.", "r²SCAN+rVV10": {"free_adsorbate": {"highest_filled": -6.54}}}, "runs_below": "They are those on the slab with its adsorbate, and any that ran out of memory. The references' had like inputs, and are left out with their warnings. The first steps were stopped after six on purpose, which the DFT code can call a failure.", "run_times": ["run in the DFT code that needed more memory, 21 runs: 116 to 418 s each on 8 vCPUs (AMD EPYC).", "relaxations with a learned potential, and not DFT, 2 runs (99 atoms): 2 to 22 s each on one shared H100.", "anneals by molecular dynamics, and relaxations with a learned potential, and not DFT (99 atoms): 36 s on one shared H100.", "search for poses with the learned potential PET-MAD-S 1.6.0 and D3 (99 atoms): 511 s on 16 vCPUs (Intel Xeon).", "r²SCAN+rVV10 first steps from several poses in the DFT code, 4 runs (99 atoms): 594 to 1,606 s each on 16 vCPUs (AMD EPYC).", "r²SCAN+rVV10 relaxation, 7 runs (99 atoms): 196 to 1,050 s each on 16 vCPUs (AMD EPYC).", "r²SCAN+rVV10 forces at displaced structures, for vibrations, in the DFT code (99 atoms): 2,355 s on 16 vCPUs (AMD EPYC).", "r²SCAN+rVV10 single point, 4 runs (99 atoms): 248 to 496 s each on 16 vCPUs (AMD EPYC).", "rev-vdW-DF2 relaxation, 2 runs (99 atoms): 274 to 293 s each on 16 vCPUs (AMD EPYC).", "rev-vdW-DF2 single point, 2 runs (99 atoms): 77 to 97 s each on 16 vCPUs (AMD EPYC).", "vdW-DF2 relaxation, 2 runs (99 atoms): 450 to 599 s each on 16 vCPUs (AMD EPYC).", "vdW-DF2 single point, 2 runs (99 atoms): 96 to 109 s each on 16 vCPUs (AMD EPYC).", "RPBE relaxation, 2 runs (99 atoms): 382 to 584 s each on 8 vCPUs (AMD EPYC).", "RPBE single point, 2 runs (99 atoms): 71 to 77 s each on 16 vCPUs (AMD EPYC)."]}